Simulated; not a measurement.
{"formula": "GaS", "space_group": "P6_3/mmc", "property": "pair of antisites", "of": {"defect": "Ga and S on each other's sites", "ends_as": "another defect, in which an exchanged atom lies far from the site that it was given", "charge": 0}, "method": {"name": "r²SCAN+rVV10 supercell, relaxed in a fixed cell", "program": "dft", "known_error": "It wasn't checked against measurement; in seven tests a larger cell changed it by up to 0.34 eV, and may change it by more where the two atoms aren't neighbours or leave their sites."}, "notes": ["Two nearby atoms of unlike elements, from among Ga and S, were exchanged in a supercell of 72 atoms that repeats every 10.7 Å, and all atoms were relaxed in the fixed cell.", "Only the neutral defect was calculated, though in a crystal with a gap a charged one may cost less.", "The remaining notes are on the crystal's structure and ground state.", "The gap in r²SCAN+rVV10 is typically 20 to 30% too narrow, by our tests."], "caution": "Some of these results are doubtful; see the notes after them.", "values": {"energy_to_exchange_two_nearby_atoms_eV": 5.98}, "structure": {"cell": {"a": 3.581, "c": 15.507}, "sites": [["Ga", "4e", 0, 0, 0.1714], ["S", "4f", "1/3", "2/3", 0.1024]], "relaxed_in": "r²SCAN+rVV10", "starting_structure": "a calculated one from the Materials Project"}, "ground_state": {"method": "r²SCAN+rVV10", "program": "dft", "energy_above_hull_meV_per_atom": 0, "magnetic_order": "none"}, "notes_on_the_results": {"notes": ["The cheapest pair that stays exchanged is Ga–S (4.07 Å), whose exchange takes 5.98 eV.", "The exchanged S ends 1.3 Å and the exchanged Ga ends 1.6 Å from the site that it was given, so the energy is that of what the swap turns into, and not of a plain pair of antisites. The distances that shorten by 0.4 Å or more, to under 3.6 Å, are 1 Ga–S from 4.58 to 2.38 Å, 1 Ga–Ga from 4.07 to 2.81 Å, 2 Ga–S from 3.58 to 2.79 Å, 1 Ga–Ga from 3.58 to 3.16 Å, 1 Ga–Ga from 4.07 to 3.16 Å, 1 Ga–S from 4.33 to 3.06 Å and 6 more, which may include new bonds. Besides, 2 S and 1 Ga move by 0.6 to 1.6 Å.", "The crystal's gap in r²SCAN+rVV10 is 1.90 eV, and the swap leaves 2.0 empty states in it, about 0.8 eV above the valence band.", "A learned potential (PET-OMat) gave DFT its first guesses. It also pushed the atoms around this pair to look for other minima, and the lowest that it reached in that way led DFT to the form that counts. Also relaxed: Ga–S (4.27 Å) from a pushed guess, 0.38 eV higher; Ga–S (4.07 Å) from its first guess, 0.70 eV higher. Ga–S (2.33 Å) doesn't count, since on relaxing one of the two atoms goes back to its own site."]}, "run_times": {"this_property": ["The learned potential PET-OMat, relaxations of a supercell with an antisite pair, 2 runs (72 atoms): 32 s (1 defect position) and 91 s (2 defect positions) on 16 vCPUs (AMD EPYC).", "r²SCAN+rVV10 relaxation in a fixed cell, 8 runs (72 atoms, 2×2×2 k-mesh): from 3.3 min (spin-polarised, 2 steps) to 35 min (24 steps) on 16 vCPUs, summing to 91 min.", "r²SCAN+rVV10 single point, 12 runs (72 atoms): from 78 s (18 k-points) to 5.8 min (2×2×2 k-mesh, spin-polarised) on 16 vCPUs, summing to 36 min.", "r²SCAN+rVV10 single point, 2 runs (8 atoms): 7 s (72 k-points) and 10 s (162 k-points) on 4 vCPUs.", "Together these used 34 vCPU-hours.", "Its runs, timed or not, include those on the perfect crystal."]}}